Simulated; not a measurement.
{"formula": "Ca2RuGe2", "space_group": "C2/m", "property": "Mössbauer parameters", "of": {"nucleus": "99Ru"}, "method": {"name": "r²SCAN", "program": "dft", "known_error": "In our tests its isomer shifts missed 11 measured ones by 0.06 mm/s on average, of a range of 1.9."}, "notes": ["The parameters are for atoms at rest. Velocities are for the γ ray of 89.4 keV. The coupling is eQVzz, for the excited level's tabulated quadrupole moment Q of +231 mb (Stone, IAEA, INDC(NDS)-0833, 2021).", "The isomer shift is against Ru metal, from the density at the nucleus by a straight line that is fitted to the measured shifts of 11 sites. Four of those are complex ions, which we calculated in salts of our own choice. We haven't compared this nucleus's calculated couplings with measured ones."], "structure": {"cell": {"a": 10.951, "b": 4.363, "c": 10.472, "beta": 120.05}, "sites": [["Ca", "4i", 0.0076, 0, 0.1743], ["Ca", "4i", 0.1841, 0, 0.6043], ["Ru", "4i", 0.2754, 0, 0.1227], ["Ge", "4i", 0.3405, 0, 0.9309], ["Ge", "4i", 0.4979, 0, 0.3734]], "relaxed_in": "r²SCAN", "starting_structure": "a calculated one from the Open Quantum Materials Database"}, "values": {"sites": {"Ru": {"isomer_shift_mm_per_s": -0.41, "quadrupole_coupling_mm_per_s": -0.25, "Vzz_1e21_V_per_m2": -3.17, "asymmetry": 0.4, "Vzz_axis": "towards a neighbouring Ge"}}}, "ground_state": {"method": "r²SCAN", "program": "dft", "energy_above_hull_meV_per_atom": 36, "magnetic_order": "none"}, "notes_on_the_results": {"notes": ["By Löwdin's projections, Ru's d orbitals hold 7.53 electrons, and dxy + dx²−y² − (dxz + dyz)/2 − dz² is −0.10, with z along the axis of Vzz. These counts move charge from anions to cations, so they compare only between sites with like neighbours, and to about 0.03 electron. A positive imbalance makes Vzz more positive, but uneven p orbitals, which aren't counted, often outweigh it."]}, "run_times": {"this_property": ["r²SCAN single point with electric field gradients, 2 runs (10 atoms): 17 s (900 k-points) and 39 s (2,100 k-points) on 16 vCPUs (AMD EPYC).", "r²SCAN single point (10 atoms, 480 k-points): 18 s on 16 vCPUs (AMD EPYC).", "Together these used 20 vCPU-minutes."]}}